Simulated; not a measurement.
{"formula": "MgAlO(PO4)", "space_group": "P2_1/c", "property": "shifts of the vibrations at Γ with pressure", "method": {"name": "harmonic modes at Γ, from force constants by perturbation theory in r²SCAN, in cells with 2% less and more volume, with the shape and atoms relaxed", "program": "The DFT code, with our own scripts for the modes and their slopes", "known_error": "In our tests on 14 insulators without moments, half of 62 measured slopes, all under 10 cm⁻¹ per GPa, were met within 0.4, and nine in ten within 1.1."}, "notes": ["A Grüneisen parameter is −d ln ν/d ln V, and a slope is that times the frequency over the bulk modulus, both at zero pressure and 0 K.", "In our tests, two codes' Grüneisen parameters differed by up to 0.15 for lines above 170 cm⁻¹, and mostly by up to 0.4 for those from 90 to 150, and none under 90 was compared. For a line near 90 cm⁻¹ that pressure softens fast, they were −5.9 and −4.4.", "Polar modes are taken at their transverse frequencies.", "The cell's angles change too, so the axes' changes needn't add up to the volume's.", "The remaining notes are on the crystal's structure and ground state.", "The gap in r²SCAN is typically 20 to 30% too narrow, by our tests."], "values": {"highest_mode_slope_cm-1_per_GPa": 2.8, "highest_mode_gruneisen_parameter": 0.22, "least_gruneisen_parameter_of_modes_from_50_cm-1": -3.9, "modes": [{"frequency_cm-1": 85, "symmetry": "Ag", "allowed_in": "Raman", "gruneisen_parameter": -1.8, "slope_cm-1_per_GPa": -1.7, "kinetic_energy_and_motion": "O 57%, Al 28%"}, {"frequency_cm-1": 102, "symmetry": "Bu", "allowed_in": "infrared", "gruneisen_parameter": -3.9, "slope_cm-1_per_GPa": -4.4, "kinetic_energy_and_motion": "O 64%, Al 19%"}, {"frequency_cm-1": 124, "symmetry": "Ag", "allowed_in": "Raman", "gruneisen_parameter": -0.4, "slope_cm-1_per_GPa": -0.5, "kinetic_energy_and_motion": "O 72%, Mg 15%; turns PO₄ groups"}, {"frequency_cm-1": 129, "symmetry": "Bg", "allowed_in": "Raman", "gruneisen_parameter": -0.6, "slope_cm-1_per_GPa": -0.8, "kinetic_energy_and_motion": "O 85%"}, {"frequency_cm-1": 131, "symmetry": "Ag", "allowed_in": "Raman", "gruneisen_parameter": -0.7, "slope_cm-1_per_GPa": -1.1, "kinetic_energy_and_motion": "O 58%, Al 17%"}, {"frequency_cm-1": 145, "symmetry": "Bg", "allowed_in": "Raman", "gruneisen_parameter": -0.6, "slope_cm-1_per_GPa": -0.9, "kinetic_energy_and_motion": "O 78%"}, {"frequency_cm-1": 149, "symmetry": "Au", "allowed_in": "infrared", "gruneisen_parameter": -0.1, "slope_cm-1_per_GPa": -0.2, "kinetic_energy_and_motion": "O 62%, P 22%; shifts PO₄ groups"}, {"frequency_cm-1": 155, "symmetry": "Au", "allowed_in": "infrared", "gruneisen_parameter": 1.0, "slope_cm-1_per_GPa": 1.7, "kinetic_energy_and_motion": "O 53%, P 28%; shifts PO₄ groups"}, {"frequency_cm-1": 162, "symmetry": "Ag", "allowed_in": "Raman", "gruneisen_parameter": 0.1, "slope_cm-1_per_GPa": 0.2, "kinetic_energy_and_motion": "O 62%, P 19%; shifts PO₄ groups"}, {"frequency_cm-1": 171, "symmetry": "Au", "allowed_in": "infrared", "gruneisen_parameter": 0.46, "slope_cm-1_per_GPa": 0.9, "kinetic_energy_and_motion": "O 81%; turns PO₄ groups"}, {"frequency_cm-1": 178, "symmetry": "Bu", "allowed_in": "infrared", "gruneisen_parameter": -0.22, "slope_cm-1_per_GPa": -0.5, "kinetic_energy_and_motion": "O 92%; turns PO₄ groups"}, {"frequency_cm-1": 179, "symmetry": "Ag", "allowed_in": "Raman", "gruneisen_parameter": -0.49, "slope_cm-1_per_GPa": -1.0, "kinetic_energy_and_motion": "O 88%; turns PO₄ groups"}, {"frequency_cm-1": 180, "symmetry": "Bg", "allowed_in": "Raman", "gruneisen_parameter": 0.2, "slope_cm-1_per_GPa": 0.4, "kinetic_energy_and_motion": "O 46%, P 22%, Mg 21%"}, {"frequency_cm-1": 191, "symmetry": "Bu", "allowed_in": "infrared", "gruneisen_parameter": 0.1, "slope_cm-1_per_GPa": 0.2, "kinetic_energy_and_motion": "O 67%, P 19%"}, {"frequency_cm-1": 195, "symmetry": "Bg", "allowed_in": "Raman", "gruneisen_parameter": 0.63, "slope_cm-1_per_GPa": 1.4, "kinetic_energy_and_motion": "O 72%"}, {"frequency_cm-1": 217, "symmetry": "Au", "allowed_in": "infrared", "gruneisen_parameter": 0.79, "slope_cm-1_per_GPa": 1.9, "kinetic_energy_and_motion": "O 50%, Mg 31%, Al 17%"}, {"frequency_cm-1": 227, "symmetry": "Ag", "allowed_in": "Raman", "gruneisen_parameter": 0.11, "slope_cm-1_per_GPa": 0.3, "kinetic_energy_and_motion": "O 42%, P 29%, Mg 23%; shifts PO₄ groups"}, {"frequency_cm-1": 228, "symmetry": "Bg", "allowed_in": "Raman", "gruneisen_parameter": 0.73, "slope_cm-1_per_GPa": 1.9, "kinetic_energy_and_motion": "O 44%, Mg 44%"}, {"frequency_cm-1": 240, "symmetry": "Au", "allowed_in": "infrared", "gruneisen_parameter": -0.23, "slope_cm-1_per_GPa": -0.6, "kinetic_energy_and_motion": "O 73%, Mg 24%"}, {"frequency_cm-1": 248, "symmetry": "Bu", "allowed_in": "infrared", "gruneisen_parameter": -0.08, "slope_cm-1_per_GPa": -0.2, "kinetic_energy_and_motion": "O 52%, Mg 27%"}, {"frequency_cm-1": 251, "symmetry": "Ag", "allowed_in": "Raman", "gruneisen_parameter": 0.43, "slope_cm-1_per_GPa": 1.2, "kinetic_energy_and_motion": "O 73%"}, {"frequency_cm-1": 252, "symmetry": "Bg", "allowed_in": "Raman", "gruneisen_parameter": 1.03, "slope_cm-1_per_GPa": 2.9, "kinetic_energy_and_motion": "O 68%, Mg 15%"}, {"frequency_cm-1": 258, "symmetry": "Bu", "allowed_in": "infrared", "gruneisen_parameter": 0.87, "slope_cm-1_per_GPa": 2.5, "kinetic_energy_and_motion": "O 52%, Mg 33%"}, {"frequency_cm-1": 260, "symmetry": "Bg", "allowed_in": "Raman", "gruneisen_parameter": 0.62, "slope_cm-1_per_GPa": 1.8, "kinetic_energy_and_motion": "O 58%, P 23%, Al 16%; shifts PO₄ groups"}, {"frequency_cm-1": 283, "symmetry": "Au", "allowed_in": "infrared", "gruneisen_parameter": 0.17, "slope_cm-1_per_GPa": 0.5, "kinetic_energy_and_motion": "O 44%, Mg 32%, Al 20%"}, {"frequency_cm-1": 285, "symmetry": "Ag", "allowed_in": "Raman", "gruneisen_parameter": 0.93, "slope_cm-1_per_GPa": 3.0, "kinetic_energy_and_motion": "O 45%, Mg 34%, Al 16%"}, {"frequency_cm-1": 290, "symmetry": "Bu", "allowed_in": "infrared", "gruneisen_parameter": 0.25, "slope_cm-1_per_GPa": 0.8, "kinetic_energy_and_motion": "O 79%, Al 15%"}, {"frequency_cm-1": 299, "symmetry": "Bg", "allowed_in": "Raman", "gruneisen_parameter": 1.28, "slope_cm-1_per_GPa": 4.3, "kinetic_energy_and_motion": "Mg 72%, O 25%"}, {"frequency_cm-1": 321, "symmetry": "Au", "allowed_in": "infrared", "gruneisen_parameter": 1.01, "slope_cm-1_per_GPa": 3.6, "kinetic_energy_and_motion": "O 67%, Mg 29%"}, {"frequency_cm-1": 324, "symmetry": "Ag", "allowed_in": "Raman", "gruneisen_parameter": 0.87, "slope_cm-1_per_GPa": 3.1, "kinetic_energy_and_motion": "O 55%, Mg 24%, Al 17%"}, {"frequency_cm-1": 327, "symmetry": "Bu", "allowed_in": "infrared", "gruneisen_parameter": 0.86, "slope_cm-1_per_GPa": 3.1, "kinetic_energy_and_motion": "Mg 43%, O 36%"}, {"frequency_cm-1": 333, "symmetry": "Au", "allowed_in": "infrared", "gruneisen_parameter": 0.95, "slope_cm-1_per_GPa": 3.5, "kinetic_energy_and_motion": "O 72%, Mg 21%"}, {"frequency_cm-1": 335, "symmetry": "Ag", "allowed_in": "Raman", "gruneisen_parameter": 1.72, "slope_cm-1_per_GPa": 6.4, "kinetic_energy_and_motion": "Mg 50%, O 33%"}, {"frequency_cm-1": 345, "symmetry": "Bu", "allowed_in": "infrared", "gruneisen_parameter": 1.18, "slope_cm-1_per_GPa": 4.5, "kinetic_energy_and_motion": "O 49%, Mg 43%"}, {"frequency_cm-1": 348, "symmetry": "Bg", "allowed_in": "Raman", "gruneisen_parameter": 1.01, "slope_cm-1_per_GPa": 4.0, "kinetic_energy_and_motion": "Mg 52%, O 38%"}, {"frequency_cm-1": 354, "symmetry": "Au", "allowed_in": "infrared", "gruneisen_parameter": 1.24, "slope_cm-1_per_GPa": 4.9, "kinetic_energy_and_motion": "Mg 57%, O 28%"}, {"frequency_cm-1": 368, "symmetry": "Bg", "allowed_in": "Raman", "gruneisen_parameter": 0.59, "slope_cm-1_per_GPa": 2.4, "kinetic_energy_and_motion": "O 58%, Mg 26%"}, {"frequency_cm-1": 368, "symmetry": "Ag", "allowed_in": "Raman", "gruneisen_parameter": 0.93, "slope_cm-1_per_GPa": 3.8, "kinetic_energy_and_motion": "Mg 46%, O 44%"}, {"frequency_cm-1": 377, "symmetry": "Bu", "allowed_in": "infrared", "gruneisen_parameter": 1.0, "slope_cm-1_per_GPa": 4.2, "kinetic_energy_and_motion": "O 49%, Mg 47%"}, {"frequency_cm-1": 392, "symmetry": "Au", "allowed_in": "infrared", "gruneisen_parameter": 0.11, "slope_cm-1_per_GPa": 0.5, "kinetic_energy_and_motion": "O 66%, Al 19%"}, {"frequency_cm-1": 398, "symmetry": "Bg", "allowed_in": "Raman", "gruneisen_parameter": 0.11, "slope_cm-1_per_GPa": 0.5, "kinetic_energy_and_motion": "O 66%, Al 21%"}, {"frequency_cm-1": 400, "symmetry": "Bu", "allowed_in": "infrared", "gruneisen_parameter": 0.7, "slope_cm-1_per_GPa": 3.1, "kinetic_energy_and_motion": "O 70%, Al 20%"}, {"frequency_cm-1": 401, "symmetry": "Ag", "allowed_in": "Raman", "gruneisen_parameter": 0.48, "slope_cm-1_per_GPa": 2.1, "kinetic_energy_and_motion": "O 64%, Mg 17%, Al 16%"}, {"frequency_cm-1": 437, "symmetry": "Ag", "allowed_in": "Raman", "gruneisen_parameter": 1.02, "slope_cm-1_per_GPa": 5.0, "kinetic_energy_and_motion": "O 76%; bends PO₄ groups"}, {"frequency_cm-1": 437, "symmetry": "Bg", "allowed_in": "Raman", "gruneisen_parameter": 0.84, "slope_cm-1_per_GPa": 4.1, "kinetic_energy_and_motion": "O 58%, Al 19%, Mg 16%"}, {"frequency_cm-1": 444, "symmetry": "Au", "allowed_in": "infrared", "gruneisen_parameter": 1.38, "slope_cm-1_per_GPa": 6.8, "kinetic_energy_and_motion": "O 70%, Al 16%"}, {"frequency_cm-1": 454, "symmetry": "Bu", "allowed_in": "infrared", "gruneisen_parameter": 1.21, "slope_cm-1_per_GPa": 6.2, "kinetic_energy_and_motion": "O 82%; bends PO₄ groups"}, {"frequency_cm-1": 466, "symmetry": "Bg", "allowed_in": "Raman", "gruneisen_parameter": 1.44, "slope_cm-1_per_GPa": 7.5, "kinetic_energy_and_motion": "O 78%"}, {"frequency_cm-1": 481, "symmetry": "Au", "allowed_in": "infrared", "gruneisen_parameter": 0.66, "slope_cm-1_per_GPa": 3.5, "kinetic_energy_and_motion": "O 55%, Al 37%"}, {"frequency_cm-1": 492, "symmetry": "Au", "allowed_in": "infrared", "gruneisen_parameter": 0.94, "slope_cm-1_per_GPa": 5.2, "kinetic_energy_and_motion": "O 78%; bends PO₄ groups"}, {"frequency_cm-1": 496, "symmetry": "Bu", "allowed_in": "infrared", "gruneisen_parameter": 0.49, "slope_cm-1_per_GPa": 2.7, "kinetic_energy_and_motion": "O 66%; bends PO₄ groups"}, {"frequency_cm-1": 501, "symmetry": "Bu", "allowed_in": "infrared", "gruneisen_parameter": 0.68, "slope_cm-1_per_GPa": 3.8, "kinetic_energy_and_motion": "O 56%, P 17%, Al 17%"}, {"frequency_cm-1": 505, "symmetry": "Bg", "allowed_in": "Raman", "gruneisen_parameter": 0.78, "slope_cm-1_per_GPa": 4.4, "kinetic_energy_and_motion": "O 79%, Al 16%; bends PO₄ groups"}, {"frequency_cm-1": 507, "symmetry": "Ag", "allowed_in": "Raman", "gruneisen_parameter": 0.8, "slope_cm-1_per_GPa": 4.5, "kinetic_energy_and_motion": "O 55%, Al 22%"}, {"frequency_cm-1": 512, "symmetry": "Au", "allowed_in": "infrared", "gruneisen_parameter": 0.73, "slope_cm-1_per_GPa": 4.2, "kinetic_energy_and_motion": "O 77%; bends PO₄ groups"}, {"frequency_cm-1": 520, "symmetry": "Ag", "allowed_in": "Raman", "gruneisen_parameter": 1.12, "slope_cm-1_per_GPa": 6.5, "kinetic_energy_and_motion": "O 81%; bends PO₄ groups"}, {"frequency_cm-1": 539, "symmetry": "Bg", "allowed_in": "Raman", "gruneisen_parameter": 0.86, "slope_cm-1_per_GPa": 5.2, "kinetic_energy_and_motion": "O 64%, Al 20%"}, {"frequency_cm-1": 561, "symmetry": "Ag", "allowed_in": "Raman", "gruneisen_parameter": 0.73, "slope_cm-1_per_GPa": 4.5, "kinetic_energy_and_motion": "O 71%, P 25%; bends PO₄ groups"}, {"frequency_cm-1": 566, "symmetry": "Bu", "allowed_in": "infrared", "gruneisen_parameter": 0.91, "slope_cm-1_per_GPa": 5.8, "kinetic_energy_and_motion": "O 63%, P 21%"}, {"frequency_cm-1": 573, "symmetry": "Bg", "allowed_in": "Raman", "gruneisen_parameter": 0.39, "slope_cm-1_per_GPa": 2.5, "kinetic_energy_and_motion": "O 68%, P 22%; bends PO₄ groups"}, {"frequency_cm-1": 587, "symmetry": "Au", "allowed_in": "infrared", "gruneisen_parameter": 0.56, "slope_cm-1_per_GPa": 3.7, "kinetic_energy_and_motion": "O 63%, P 20%; bends PO₄ groups"}, {"frequency_cm-1": 589, "symmetry": "Ag", "allowed_in": "Raman", "gruneisen_parameter": 0.43, "slope_cm-1_per_GPa": 2.9, "kinetic_energy_and_motion": "O 73%, P 16%; bends PO₄ groups"}, {"frequency_cm-1": 619, "symmetry": "Bg", "allowed_in": "Raman", "gruneisen_parameter": 0.45, "slope_cm-1_per_GPa": 3.1, "kinetic_energy_and_motion": "O 59%, P 27%; bends PO₄ groups"}, {"frequency_cm-1": 629, "symmetry": "Au", "allowed_in": "infrared", "gruneisen_parameter": 0.63, "slope_cm-1_per_GPa": 4.4, "kinetic_energy_and_motion": "O 48%, Al 30%, P 21%"}, {"frequency_cm-1": 636, "symmetry": "Bu", "allowed_in": "infrared", "gruneisen_parameter": 0.75, "slope_cm-1_per_GPa": 5.3, "kinetic_energy_and_motion": "O 77%; bends PO₄ groups"}, {"frequency_cm-1": 665, "symmetry": "Bu", "allowed_in": "infrared", "gruneisen_parameter": 0.61, "slope_cm-1_per_GPa": 4.5, "kinetic_energy_and_motion": "O 56%, Al 31%"}, {"frequency_cm-1": 684, "symmetry": "Au", "allowed_in": "infrared", "gruneisen_parameter": 0.85, "slope_cm-1_per_GPa": 6.5, "kinetic_energy_and_motion": "O 46%, Al 45%; stretches Al–O"}, {"frequency_cm-1": 684, "symmetry": "Bg", "allowed_in": "Raman", "gruneisen_parameter": 1.0, "slope_cm-1_per_GPa": 7.6, "kinetic_energy_and_motion": "Al 54%, O 42%; stretches Al–O"}, {"frequency_cm-1": 690, "symmetry": "Ag", "allowed_in": "Raman", "gruneisen_parameter": 0.83, "slope_cm-1_per_GPa": 6.4, "kinetic_energy_and_motion": "O 49%, Al 41%; stretches Al–O"}, {"frequency_cm-1": 696, "symmetry": "Au", "allowed_in": "infrared", "gruneisen_parameter": 0.62, "slope_cm-1_per_GPa": 4.8, "kinetic_energy_and_motion": "O 58%, Al 23%, P 18%; bends PO₄ groups"}, {"frequency_cm-1": 737, "symmetry": "Bu", "allowed_in": "infrared", "gruneisen_parameter": 0.65, "slope_cm-1_per_GPa": 5.3, "kinetic_energy_and_motion": "O 43%, Al 37%, P 19%; stretches Al–O"}, {"frequency_cm-1": 751, "symmetry": "Ag", "allowed_in": "Raman", "gruneisen_parameter": 0.55, "slope_cm-1_per_GPa": 4.6, "kinetic_energy_and_motion": "O 48%, Al 30%, P 22%; bends PO₄ groups"}, {"frequency_cm-1": 755, "symmetry": "Bg", "allowed_in": "Raman", "gruneisen_parameter": 0.62, "slope_cm-1_per_GPa": 5.3, "kinetic_energy_and_motion": "O 50%, Al 28%, P 21%; bends PO₄ groups"}, {"frequency_cm-1": 867, "symmetry": "Ag", "allowed_in": "Raman", "gruneisen_parameter": 0.88, "slope_cm-1_per_GPa": 8.5, "kinetic_energy_and_motion": "O 72%, Al 28%; stretches Al–O"}, {"frequency_cm-1": 867, "symmetry": "Bu", "allowed_in": "infrared", "gruneisen_parameter": 0.88, "slope_cm-1_per_GPa": 8.5, "kinetic_energy_and_motion": "O 72%, Al 28%; stretches Al–O"}, {"frequency_cm-1": 891, "symmetry": "Au", "allowed_in": "infrared", "gruneisen_parameter": 0.87, "slope_cm-1_per_GPa": 8.7, "kinetic_energy_and_motion": "O 81%, Al 19%; stretches Al–O"}, {"frequency_cm-1": 909, "symmetry": "Bg", "allowed_in": "Raman", "gruneisen_parameter": 0.82, "slope_cm-1_per_GPa": 8.4, "kinetic_energy_and_motion": "O 83%, Al 17%; stretches Al–O"}, {"frequency_cm-1": 1006, "symmetry": "Au", "allowed_in": "infrared", "gruneisen_parameter": 0.48, "slope_cm-1_per_GPa": 5.4, "kinetic_energy_and_motion": "O 78%, P 19%; stretches P–O"}, {"frequency_cm-1": 1018, "symmetry": "Bu", "allowed_in": "infrared", "gruneisen_parameter": 0.5, "slope_cm-1_per_GPa": 5.7, "kinetic_energy_and_motion": "O 77%, P 19%; stretches P–O"}, {"frequency_cm-1": 1023, "symmetry": "Bg", "allowed_in": "Raman", "gruneisen_parameter": 0.42, "slope_cm-1_per_GPa": 4.8, "kinetic_energy_and_motion": "O 88%; stretches P–O"}, {"frequency_cm-1": 1025, "symmetry": "Ag", "allowed_in": "Raman", "gruneisen_parameter": 0.45, "slope_cm-1_per_GPa": 5.1, "kinetic_energy_and_motion": "O 86%; stretches P–O"}, {"frequency_cm-1": 1041, "symmetry": "Bu", "allowed_in": "infrared", "gruneisen_parameter": 0.47, "slope_cm-1_per_GPa": 5.5, "kinetic_energy_and_motion": "O 65%, P 33%; stretches P–O antisymmetrically"}, {"frequency_cm-1": 1052, "symmetry": "Au", "allowed_in": "infrared", "gruneisen_parameter": 0.52, "slope_cm-1_per_GPa": 6.1, "kinetic_energy_and_motion": "O 59%, P 41%; stretches P–O antisymmetrically"}, {"frequency_cm-1": 1066, "symmetry": "Ag", "allowed_in": "Raman", "gruneisen_parameter": 0.5, "slope_cm-1_per_GPa": 6.0, "kinetic_energy_and_motion": "O 67%, P 33%; stretches P–O antisymmetrically"}, {"frequency_cm-1": 1069, "symmetry": "Au", "allowed_in": "infrared", "gruneisen_parameter": 0.21, "slope_cm-1_per_GPa": 2.6, "kinetic_energy_and_motion": "O 74%, P 24%; stretches P–O antisymmetrically"}, {"frequency_cm-1": 1074, "symmetry": "Bg", "allowed_in": "Raman", "gruneisen_parameter": 0.31, "slope_cm-1_per_GPa": 3.7, "kinetic_energy_and_motion": "O 62%, P 37%; stretches P–O antisymmetrically"}, {"frequency_cm-1": 1079, "symmetry": "Ag", "allowed_in": "Raman", "gruneisen_parameter": 0.27, "slope_cm-1_per_GPa": 3.3, "kinetic_energy_and_motion": "O 62%, P 37%; stretches P–O antisymmetrically"}, {"frequency_cm-1": 1079, "symmetry": "Bg", "allowed_in": "Raman", "gruneisen_parameter": 0.46, "slope_cm-1_per_GPa": 5.5, "kinetic_energy_and_motion": "O 65%, P 35%; stretches P–O antisymmetrically"}, {"frequency_cm-1": 1107, "symmetry": "Bu", "allowed_in": "infrared", "gruneisen_parameter": 0.37, "slope_cm-1_per_GPa": 4.6, "kinetic_energy_and_motion": "O 69%, P 30%; stretches P–O antisymmetrically"}, {"frequency_cm-1": 1119, "symmetry": "Au", "allowed_in": "infrared", "gruneisen_parameter": 0.31, "slope_cm-1_per_GPa": 3.9, "kinetic_energy_and_motion": "O 68%, P 31%; stretches P–O antisymmetrically"}, {"frequency_cm-1": 1120, "symmetry": "Bg", "allowed_in": "Raman", "gruneisen_parameter": 0.37, "slope_cm-1_per_GPa": 4.7, "kinetic_energy_and_motion": "O 68%, P 31%; stretches P–O antisymmetrically"}, {"frequency_cm-1": 1147, "symmetry": "Ag", "allowed_in": "Raman", "gruneisen_parameter": 0.37, "slope_cm-1_per_GPa": 4.7, "kinetic_energy_and_motion": "O 66%, P 33%; stretches P–O antisymmetrically"}, {"frequency_cm-1": 1181, "symmetry": "Bu", "allowed_in": "infrared", "gruneisen_parameter": 0.22, "slope_cm-1_per_GPa": 2.8, "kinetic_energy_and_motion": "O 64%, P 35%; stretches P–O antisymmetrically"}], "bulk_modulus_GPa": 90, "percent_change_of_axes_for_1_percent_of_volume": {"a": 0.24, "b": 0.35, "c": 0.43}}, "structure": {"cell": {"a": 7.111, "b": 10.342, "c": 5.454, "beta": 98.51}, "sites": [["Mg", "4e", 0.0154, 0.1421, 0.1162], ["Al", "4e", 0.36, 0.1747, 0.5573], ["P", "4e", 0.2188, 0.5983, 0.9327], ["O", "4e", 0.0857, 0.6846, 0.0599], ["O", "4e", 0.1107, 0.5457, 0.688], ["O", "4e", 0.2688, 0.2191, 0.2554], ["O", "4e", 0.2853, 0.015, 0.6069], ["O", "4e", 0.3914, 0.6768, 0.8819]], "relaxed_in": "r²SCAN", "starting_structure": "a calculated one from the Materials Project"}, "ground_state": {"method": "r²SCAN", "program": "dft", "energy_above_hull_meV_per_atom": 0, "magnetic_order": "none"}, "notes_on_the_results": {"notes": ["A separate calculation of its harmonic spectrum, by frozen waves, found no imaginary mode at its own wavevectors."]}, "run_times": {"this_property": ["r²SCAN relaxation in a fixed cell, 7 runs (32 atoms, 108 k-points): from 23 s (2 steps) to 78 s (5 steps) on 16 vCPUs (AMD EPYC), summing to 4.3 min.", "r²SCAN DFPT Γ-point phonons with their ground state, 3 runs (32 atoms, 36 k-points): 84 s to 2.1 min each on 16 vCPUs (Intel Xeon), summing to 5.2 min.", "Together these used 2.5 vCPU-hours."]}}